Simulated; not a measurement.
{"formula": "Cs3Rb2AuBi2", "space_group": "R-3m", "property": "refractive index and optical absorption", "method": {"name": "r²SCAN+rVV10 by independent particles, moved to HSE06's gap, without excitons, local fields, phonons or spin–orbit coupling", "program": "dft", "known_error": "In our tests on 54 crystals with direct gaps over 1.2 eV, it missed the refractive index measured below the gap by 3% on average, while Abbe numbers were about a quarter too high, and absorption near the edge was often only half the measured."}, "notes": ["If p, d or f levels of Au and Bi form a band edge, spin–orbit coupling mixes them, which can brighten a weak or forbidden transition, though not one that parity forbids, and can shrink the spread between polarisations.", "The onsets share the error of HSE06's gap. In our tests on 56 compounds of Tl, Pb or Bi, HSE06 without spin–orbit coupling missed the measured gap by 0.5 eV on average, and was usually too wide.", "The remaining notes are on the crystal's structure and ground state.", "Without spin–orbit coupling, the gap in r²SCAN+rVV10 of a compound of Pb, Bi or Po can be far wider than the real one, as it is in PbTe and Bi₂Te₃.", "With spin–orbit coupling a gap in r²SCAN+rVV10 is usually too narrow, so it needn't be nearer the real one than the gap without."], "caution": "Some of these results are doubtful; see the notes after them.", "structure": {"cell": {"a": 6.353, "c": 29.999}, "sites": [["Cs", "3a", 0, 0, 0], ["Cs", "6c", 0, 0, 0.1396], ["Rb", "6c", 0, 0, 0.2839], ["Au", "3b", 0, 0, 0.5], ["Bi", "6c", 0, 0, 0.4086]], "relaxed_in": "r²SCAN+rVV10", "starting_structure": "a guess, made by putting other elements into another crystal's structure, and relaxing or resizing it with learned potentials"}, "values": {"refractive_index_at_long_wavelengths": 2.76, "electronic_permittivity": 7.59, "refractive_index_at_589_nm": 3.94, "refractive_index_at_589_nm_by_polarisation": {"across c": 3.16, "along c": 5.17}, "birefringence_at_long_wavelengths": 0.562, "birefringence_at_589_nm": 2.013, "abbe_number": null, "onset_of_direct_absorption_at_1_per_μm_eV": 1.67, "onset_above_band_gap_eV": 0.57, "onset_of_direct_absorption_at_10_per_μm_eV": 1.94, "direct_absorption_at_589_nm_per_μm": 17, "efficiency_of_an_ideal_solar_cell_0.5_μm_thick_by_direct_absorption_percent": 18.5}, "ground_state": {"method": "r²SCAN+rVV10", "program": "dft", "energy_above_hull_meV_per_atom": 0, "magnetic_order": "none"}, "notes_on_the_results": {"notes": ["Every transition is moved up by 0.14 eV, which makes the least direct gap 1.46 eV, as in HSE06. The band gap in HSE06 is 1.10 eV, and without phonons nothing is absorbed between the two.", "The transition across r²SCAN+rVV10's least direct gap, at Γ, is forbidden or nearly so: its Kane energy 2|p|²/m is under 0.01 eV. The first transition at that point whose mean Kane energy is 1 eV or more lies 0.21 eV higher.", "Some polarisation reaches 1 per μm at 1.63 eV, and at 1.73 eV all of them do, a spread of 0.10 eV. By axis, it is first reached at 1.63 eV across c and 1.73 eV along c.", "Up to 8 eV, the mean ε₂, smoothed by 0.1 eV, has peaks of 12 at 3.1 eV and 4.9 at 5.1 eV.", "Light of 589 nm lies above the direct gap, so the index there is the real part of a complex one, which we haven't tested and which can change fast with the wavelength. The mean index doesn't rise from 656 nm to 486, where it is 3.75 and 3.31, so it has no Abbe number.", "Sunlight (AM1.5G) offers 44.2 mA/cm² above the band gap of 1.10 eV, of which a film 500 nm thick on a mirror, with no reflection at its front, absorbs 25.3 by direct transitions. With only the radiative loss of a perfect absorber with that gap, a film's efficiency would be 18.5%. With so indirect a gap a real film also absorbs with a phonon's help, as silicon does, and could be far more efficient.", "Spin–orbit coupling, which is left out, narrows the least direct gap by 0.40 eV, and may move the onsets by as much. A solar cell's efficiency could be far from this one."]}, "run_times": {"this_property": ["HSE06 single point with band energies (8 atoms, 49 k-points, bands at 4 k-points): 22 s on 16 vCPUs (Intel Xeon).", "r²SCAN+rVV10 single point with independent-particle optics (8 atoms, 49 k-points, 105 bands, k·p interpolation between the k-points): 75 s on 4 vCPUs (Intel Xeon).", "r²SCAN+rVV10 single point with independent-particle optics (8 atoms, 49 k-points, 1 k-point for the optics, 16 empty bands): 44 s on 4 vCPUs (Intel Xeon).", "Together these used 14 vCPU-minutes."]}}